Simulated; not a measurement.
{"material": "amorphous Y₀.₇Hf₀.₃O₁.₆₅ on monolayer MoSe₂", "family": "amorphous insulators on monolayer channels", "design": {"channel": "MoSe2", "host": "Y", "guest": "Hf", "share": 0.3, "nitrogen": 0}, "what": "one periodic stack of partly crystallised Y₀.₇Hf₀.₃O₁.₆₅ and monolayer MoSe₂, with two interfaces", "formula": "Hf13Mo12Y30H8O75Se24", "method": "A stack is periodic, with one perfect trigonal prismatic sheet of 12 formula units between the two faces of a film of the insulator. The film was melted and quenched alone by the learned potential PET-MAD, with every mass set to 25 u, and four hydrogens on each face, which extra anions balance (two H₂O in an oxide). Restraints kept it within 21 Å, the anions apart, and each hydrogen on an anion near its face. That potential, with D3's dispersion, laid the sheet on the film and set the stack's height. Then r²SCAN+rVV10 relaxed its atoms for up to about eight steps at Γ, and r²SCAN at one other k-point lined up the sheet and the film's middle by the potentials at their atoms. The insulator's edges are medians over 6 cells of the glass alone, which PET-MAD quenched and r²SCAN relaxed. They are from PBE0 with 1/ε∞ of exact exchange, in one snapshot of PET-MAD's zero-point and 300 K vibrations. The sheet is cut from the 2H crystal, as r²SCAN+rVV10 relaxes that. Its edges are the free sheet's in HSE06, each moved as spin–orbit coupling moves r²SCAN's. The code is our DFT code, but for the crystal, the spin–orbit shifts and the glass's ε∞, which are VASP's.", "check_against_measurements": {"summary": "This method failed its check, against 20 barriers for holes by photoemission on MoS₂ and WS₂ of one or more layers. A change of insulator was 1.31 eV off (root mean square), where 0.5 was allowed and predicting no change gives 1.28. The values were 1.0 eV off, and the worst, one each of TiO₂ and ZnO, 2.5 eV. Three changes of channel on silica were 0.95 eV off, against 0.57. Six conduction edges by internal photoemission were from 0.4 eV too low to 1.4 eV too high. These figures are from before hydrogen was tethered to the anions in the melt. The channel's gap, which the barrier for electrons subtracts, is unchecked, as are the density, the permittivity and the bonds.", "properties": {}}, "caveats": ["The barriers rest on the dipoles of the film's faces, which the potential and the assumed amount of hydrogen set, and the standard errors leave that out. The potential feels no long-range field, and nothing keeps a film unpolarised. So a stack's barriers are for the film's middle, between faces whose own can differ by 2 eV. An insulator that is grown on a sheet may meet it quite differently, and its screening of the sheet's gap isn't included.", "A stack has a gap if r²SCAN gives it over 0.3 eV at its one k-point. The others are averaged in, and the mean is unsound if they are the majority.", "By our own rule, a cell is partly crystallised if its cations' strongest Bragg peak is over half a perfect crystal's. Glassy ones have 0.15 to 0.4 of it, and some lie between.", "The hybrid's gaps of these glasses can miss those of real films by about 2 eV either way. Silica's is 9.9 eV against a measured 8.9 (Afanas'ev and Stesmans, 2000).", "The quick quench leaves defects in some films, such as molecules of water, or silicon with under four anions."], "this_stack": {"electron_barrier_ev": 2.829, "hole_barrier_ev": 1.264, "r2scan_gap_at_one_k_point_ev": 1.937}, "mean_of_all_stacks": {"electron_barrier_ev": 2.938, "hole_barrier_ev": 1.156, "percent_with_a_gap": 100.0}, "partly_crystallised": true, "strongest_bragg_peak_of_the_cations": 0.66, "closest_pair_across_without_hydrogen": {"atoms": "Se–O", "angstrom": 3.04}, "hydrogens_on_no_anion": 0, "oxygens_with_two_or_more_hydrogens": 0, "quench_ps": 14.4, "structure_from_learned_potential": {"lattice_angstrom": [[11.46, 0.0, 0.0], [-5.73, 9.924, 0.0], [0.0, 0.0, 22.631]], "sites_fractional": [["Mo", 0.1419, 0.6467, 0.0748], ["Se", 0.8081, 0.3113, 0.0031], ["Se", 0.8107, 0.3147, 0.1482], ["Mo", 0.309, 0.9792, 0.0747], ["Se", 0.9763, 0.6464, 0.0009], ["Se", 0.9758, 0.6467, 0.1481], ["Mo", 0.1433, 0.1444, 0.0722], ["Se", 0.8131, 0.8163, 0.0027], ["Se", 0.8089, 0.8122, 0.1476], ["Mo", 0.3111, 0.4799, 0.0729], ["Se", 0.9744, 0.1461, 0.0001], ["Se", 0.9783, 0.1433, 0.1455], ["Mo", 0.4763, 0.8136, 0.0745], ["Se", 0.1413, 0.4789, 0.0028], ["Se", 0.1453, 0.4798, 0.147], ["Mo", 0.4768, 0.3125, 0.0731], ["Se", 0.1435, 0.9776, 0.0002], ["Se", 0.1438, 0.981, 0.1478], ["Mo", 0.6446, 0.6456, 0.0733], ["Se", 0.3106, 0.313, 0.9989], ["Se", 0.3086, 0.3118, 0.1444], ["Mo", 0.8089, 0.98, 0.0745], ["Se", 0.4785, 0.649, 0.0002], ["Se", 0.4788, 0.6458, 0.1454], ["Mo", 0.641, 0.1457, 0.0761], ["Se", 0.3089, 0.8122, 0.0014], ["Se", 0.3096, 0.8122, 0.1474], ["Mo", 0.8098, 0.4809, 0.0746], ["Se", 0.4758, 0.1438, 0.0018], ["Se", 0.4746, 0.1472, 0.1481], ["Mo", 0.9785, 0.8133, 0.0749], ["Se", 0.6442, 0.4789, 0.9998], ["Se", 0.6418, 0.4795, 0.1469], ["Mo", 0.9763, 0.3117, 0.075], ["Se", 0.6419, 0.9812, 0.0018], ["Se", 0.6423, 0.9791, 0.1487], ["Hf", 0.9379, 0.4618, 0.8055], ["O", 0.2381, 0.69, 0.4337], ["O", 0.8157, 0.2383, 0.7937], ["Y", 0.5761, 0.3665, 0.5726], ["Y", 0.1657, 0.827, 0.6667], ["O", 0.1883, 0.4722, 0.3482], ["O", 0.215, 0.3351, 0.443], ["O", 0.5159, 0.5081, 0.5187], ["O", 0.0488, 0.6715, 0.5321], ["O", 0.5708, 0.3998, 0.7296], ["Y", 0.2055, 0.0224, 0.3288], ["Y", 0.4423, 0.1697, 0.4435], ["O", 0.9426, 0.7352, 0.6735], ["O", 0.4526, 0.1398, 0.6101], ["O", 0.9623, 0.3111, 0.621], ["Hf", 0.6871, 0.5788, 0.4566], ["O", 0.2934, 0.8441, 0.7411], ["O", 0.3435, 0.2176, 0.5174], ["O", 0.9556, 0.3902, 0.8843], ["O", 0.9785, 0.8933, 0.3057], ["Y", 0.236, 0.6897, 0.3296], ["Y", 0.7855, 0.2238, 0.6922], ["O", 0.9582, 0.2479, 0.26], ["O", 0.8889, 0.932, 0.6225], ["Y", 0.8579, 0.3552, 0.2945], ["Y", 0.1173, 0.8162, 0.457], ["O", 0.1326, 0.8072, 0.3585], ["O", 0.5691, 0.0924, 0.7321], ["O", 0.7198, 0.6001, 0.312], ["O", 0.6365, 0.5653, 0.6288], ["O", 0.3931, 0.2322, 0.3561], ["Hf", 0.92, 0.1187, 0.6002], ["O", 0.6505, 0.3017, 0.2902], ["Hf", 0.2624, 0.1175, 0.5958], ["O", 0.6035, 0.2462, 0.8738], ["Hf", 0.5705, 0.4004, 0.3304], ["O", 0.8862, 0.6741, 0.4191], ["Y", 0.753, 0.1744, 0.4476], ["Y", 0.0998, 0.1166, 0.4695], ["O", 0.7366, 0.3671, 0.6297], ["Hf", 0.8024, 0.8827, 0.7036], ["Y", 0.4692, 0.5155, 0.6957], ["Hf", 0.2642, 0.7197, 0.8056], ["O", 0.3829, 0.864, 0.6232], ["Y", 0.8972, 0.7387, 0.8097], ["O", 0.9201, 0.0446, 0.408], ["O", 0.7179, 0.0665, 0.6207], ["O", 0.626, 0.3993, 0.4164], ["O", 0.1333, 0.6273, 0.6388], ["O", 0.3699, 0.5559, 0.6176], ["Y", 0.4495, 0.1846, 0.7068], ["O", 0.7908, 0.512, 0.8019], ["O", 0.616, 0.2112, 0.5086], ["Y", 0.9166, 0.4568, 0.5546], ["O", 0.6868, 0.9305, 0.7553], ["O", 0.3839, 0.3206, 0.6314], ["O", 0.1626, 0.4817, 0.535], ["Y", 0.7762, 0.5304, 0.6935], ["O", 0.4438, 0.8556, 0.841], ["O", 0.4764, 0.5062, 0.3774], ["Y", 0.5383, 0.03, 0.5673], ["O", 0.9736, 0.9022, 0.492], ["O", 0.4596, 0.8048, 0.3617], ["O", 0.4538, 0.5078, 0.8264], ["O", 0.2505, 0.3765, 0.7279], ["Y", 0.6043, 0.0694, 0.8297], ["O", 0.3828, 0.6677, 0.2687], ["Y", 0.5528, 0.3891, 0.8244], ["O", 0.1452, 0.1818, 0.3236], ["O", 0.7849, 0.1779, 0.351], ["O", 0.1189, 0.2448, 0.8296], ["O", 0.8908, 0.1034, 0.5142], ["O", 0.9597, 0.9473, 0.7768], ["O", 0.4033, 0.672, 0.7572], ["O", 0.9134, 0.3762, 0.4671], ["Y", 0.1198, 0.4664, 0.4423], ["O", 0.2292, 0.0558, 0.685], ["Y", 0.1223, 0.4597, 0.679], ["O", 0.1243, 0.1818, 0.5745], ["O", 0.9217, 0.4429, 0.7163], ["O", 0.1385, 0.5106, 0.7792], ["Y", 0.9134, 0.0564, 0.314], ["O", 0.9308, 0.1195, 0.7071], ["Y", 0.9167, 0.7711, 0.5727], ["O", 0.3572, 0.951, 0.285], ["Y", 0.8955, 0.1043, 0.8137], ["O", 0.3567, 0.9165, 0.4993], ["O", 0.0631, 0.678, 0.8201], ["O", 0.7238, 0.7053, 0.7512], ["Hf", 0.4512, 0.8474, 0.4471], ["O", 0.9848, 0.5706, 0.3071], ["O", 0.2145, 0.0317, 0.4256], ["Hf", 0.5613, 0.6759, 0.5772], ["O", 0.7376, 0.711, 0.8716], ["Y", 0.4923, 0.8668, 0.701], ["Y", 0.1598, 0.1465, 0.7505], ["O", 0.4225, 0.4232, 0.2758], ["Y", 0.5887, 0.7647, 0.8249], ["O", 0.4565, 0.7344, 0.5202], ["O", 0.3607, 0.2097, 0.7899], ["O", 0.731, 0.7535, 0.5286], ["O", 0.7708, 0.5352, 0.527], ["O", 0.5248, 0.0453, 0.4054], ["O", 0.1484, 0.9205, 0.5814], ["Hf", 0.2552, 0.4351, 0.8133], ["O", 0.7223, 0.9836, 0.8666], ["Hf", 0.2832, 0.3647, 0.3555], ["O", 0.6124, 0.7804, 0.6556], ["Y", 0.258, 0.6979, 0.5584], ["O", 0.6968, 0.9173, 0.2956], ["Hf", 0.9234, 0.704, 0.3338], ["O", 0.2674, 0.583, 0.8753], ["Y", 0.5768, 0.7029, 0.3244], ["Hf", 0.7951, 0.9055, 0.4667], ["Y", 0.2976, 0.3946, 0.5464], ["O", 0.6467, 0.9577, 0.4774], ["Y", 0.5781, 0.0151, 0.3172], ["O", 0.6875, 0.7482, 0.4133], ["H", 0.3496, 0.9434, 0.2425], ["H", 0.3456, 0.5888, 0.2441], ["H", 0.3922, 0.3759, 0.2387], ["H", 0.0469, 0.294, 0.2431], ["H", 0.028, 0.4481, 0.9103], ["H", 0.3266, 0.6142, 0.9089], ["H", 0.7514, 0.7301, 0.9135], ["H", 0.6819, 0.2903, 0.8991]]}, "structure_after_r2scan": {"lattice_angstrom": [[11.46, 0.0, 0.0], [-5.73, 9.924, 0.0], [0.0, 0.0, 22.631]], "sites_fractional": [["Mo", 0.1251, 0.6017, 0.0755], ["Se", 0.7923, 0.2674, 0.0023], ["Se", 0.7927, 0.2693, 0.1487], ["Mo", 0.2921, 0.9357, 0.0754], ["Se", 0.959, 0.6034, 0.0023], ["Se", 0.9583, 0.6004, 0.1496], ["Mo", 0.1243, 0.1003, 0.0747], ["Se", 0.795, 0.7713, 0.0053], ["Se", 0.7914, 0.7682, 0.1502], ["Mo", 0.2936, 0.4359, 0.0745], ["Se", 0.9568, 0.1008, 0.0017], ["Se", 0.9595, 0.1012, 0.1491], ["Mo", 0.4588, 0.7691, 0.0757], ["Se", 0.1254, 0.4342, 0.0026], ["Se", 0.1279, 0.436, 0.1485], ["Mo", 0.46, 0.2692, 0.074], ["Se", 0.1246, 0.9336, 0.0019], ["Se", 0.1271, 0.9369, 0.1498], ["Mo", 0.6261, 0.6015, 0.0753], ["Se", 0.2915, 0.2678, 0.0008], ["Se", 0.2919, 0.2674, 0.1468], ["Mo", 0.7911, 0.9364, 0.0767], ["Se", 0.4608, 0.6039, 0.0014], ["Se", 0.4604, 0.6019, 0.1477], ["Mo", 0.6249, 0.1011, 0.0756], ["Se", 0.2917, 0.7689, 0.0022], ["Se", 0.2917, 0.7686, 0.149], ["Mo", 0.7919, 0.4355, 0.075], ["Se", 0.4589, 0.1006, 0.0014], ["Se", 0.4594, 0.1041, 0.1482], ["Mo", 0.9606, 0.7691, 0.0771], ["Se", 0.6267, 0.4366, 0.0008], ["Se", 0.625, 0.4348, 0.1485], ["Mo", 0.9595, 0.268, 0.0758], ["Se", 0.6251, 0.9349, 0.0022], ["Se", 0.6231, 0.9348, 0.1501], ["Hf", 0.9425, 0.4748, 0.8041], ["O", 0.2427, 0.7023, 0.432], ["O", 0.8239, 0.2541, 0.7941], ["Y", 0.5805, 0.3781, 0.572], ["Y", 0.168, 0.84, 0.6707], ["O", 0.1901, 0.4815, 0.3469], ["O", 0.2187, 0.3449, 0.4421], ["O", 0.5191, 0.5195, 0.5182], ["O", 0.0517, 0.6841, 0.5313], ["O", 0.5747, 0.4146, 0.7287], ["Y", 0.2085, 0.0326, 0.3283], ["Y", 0.4442, 0.1807, 0.4437], ["O", 0.9447, 0.7539, 0.6875], ["O", 0.4562, 0.152, 0.6097], ["O", 0.9674, 0.3249, 0.6192], ["Hf", 0.6926, 0.5916, 0.4568], ["O", 0.3054, 0.8613, 0.7413], ["O", 0.3427, 0.2256, 0.5168], ["O", 0.9587, 0.4229, 0.8886], ["O", 0.9808, 0.9027, 0.3044], ["Y", 0.2427, 0.7011, 0.3291], ["Y", 0.791, 0.2368, 0.6913], ["O", 0.9643, 0.258, 0.2582], ["O", 0.8921, 0.9417, 0.6212], ["Y", 0.8641, 0.3636, 0.2959], ["Y", 0.12, 0.8254, 0.4548], ["O", 0.1352, 0.8166, 0.3566], ["O", 0.5757, 0.1083, 0.7317], ["O", 0.722, 0.6088, 0.3107], ["O", 0.6451, 0.5809, 0.6279], ["O", 0.3945, 0.243, 0.3569], ["Hf", 0.9254, 0.1313, 0.6005], ["O", 0.654, 0.3064, 0.2921], ["Hf", 0.2661, 0.1276, 0.5963], ["O", 0.6083, 0.2587, 0.873], ["Hf", 0.5732, 0.4098, 0.3296], ["O", 0.8892, 0.6854, 0.4179], ["Y", 0.7565, 0.1875, 0.4486], ["Y", 0.1056, 0.1273, 0.4708], ["O", 0.7401, 0.3772, 0.6292], ["Hf", 0.8059, 0.8942, 0.702], ["Y", 0.4781, 0.5361, 0.6957], ["Hf", 0.2721, 0.7327, 0.8045], ["O", 0.3881, 0.8779, 0.6233], ["Y", 0.9096, 0.755, 0.8003], ["O", 0.929, 0.0513, 0.4074], ["O", 0.722, 0.0786, 0.6196], ["O", 0.6271, 0.4119, 0.4159], ["O", 0.1342, 0.6421, 0.6392], ["O", 0.3757, 0.5697, 0.6172], ["Y", 0.4551, 0.1994, 0.7064], ["O", 0.796, 0.5254, 0.7991], ["O", 0.6194, 0.225, 0.5086], ["Y", 0.9226, 0.4686, 0.5544], ["O", 0.6954, 0.9494, 0.7548], ["O", 0.3884, 0.3331, 0.6303], ["O", 0.1677, 0.4964, 0.5351], ["Y", 0.7784, 0.5393, 0.6928], ["O", 0.4498, 0.8654, 0.8421], ["O", 0.4785, 0.5174, 0.3731], ["Y", 0.5419, 0.0425, 0.5671], ["O", 0.9787, 0.9114, 0.4929], ["O", 0.4657, 0.8186, 0.3614], ["O", 0.4596, 0.5229, 0.8291], ["O", 0.2582, 0.3922, 0.7276], ["Y", 0.6083, 0.0807, 0.8287], ["O", 0.3904, 0.6734, 0.2683], ["Y", 0.5575, 0.4026, 0.8232], ["O", 0.1497, 0.1939, 0.3188], ["O", 0.7915, 0.1874, 0.3528], ["O", 0.1224, 0.2599, 0.8287], ["O", 0.8965, 0.1134, 0.5136], ["O", 0.9641, 0.965, 0.7743], ["O", 0.4083, 0.6845, 0.7562], ["O", 0.9194, 0.3878, 0.4672], ["Y", 0.1256, 0.478, 0.4421], ["O", 0.2351, 0.0695, 0.6859], ["Y", 0.1272, 0.4738, 0.6781], ["O", 0.1281, 0.1924, 0.5753], ["O", 0.9273, 0.4554, 0.7149], ["O", 0.1431, 0.5225, 0.7787], ["Y", 0.9172, 0.0664, 0.314], ["O", 0.9366, 0.1354, 0.7034], ["Y", 0.9214, 0.7828, 0.5718], ["O", 0.3607, 0.9599, 0.2849], ["Y", 0.8986, 0.1141, 0.8121], ["O", 0.3597, 0.9281, 0.4991], ["O", 0.0707, 0.6937, 0.8157], ["O", 0.7159, 0.7172, 0.7503], ["Hf", 0.4554, 0.8599, 0.4469], ["O", 0.9863, 0.5792, 0.3065], ["O", 0.2161, 0.0408, 0.4247], ["Hf", 0.5654, 0.6883, 0.5762], ["O", 0.7592, 0.7404, 0.8673], ["Y", 0.4998, 0.8831, 0.7003], ["Y", 0.1653, 0.1639, 0.7489], ["O", 0.4205, 0.4221, 0.2728], ["Y", 0.5999, 0.7783, 0.8235], ["O", 0.4608, 0.7486, 0.5202], ["O", 0.3665, 0.2257, 0.7896], ["O", 0.735, 0.7644, 0.5275], ["O", 0.7757, 0.5475, 0.5267], ["O", 0.5287, 0.0578, 0.4059], ["O", 0.1494, 0.9287, 0.5855], ["Hf", 0.2612, 0.4491, 0.8127], ["O", 0.7276, 0.9988, 0.8668], ["Hf", 0.2858, 0.3731, 0.3548], ["O", 0.616, 0.7937, 0.6545], ["Y", 0.2613, 0.7141, 0.5589], ["O", 0.701, 0.9322, 0.2943], ["Hf", 0.9264, 0.7135, 0.3326], ["O", 0.266, 0.5927, 0.8759], ["Y", 0.5839, 0.7185, 0.3253], ["Hf", 0.8007, 0.9187, 0.4668], ["Y", 0.3013, 0.4058, 0.5477], ["O", 0.6518, 0.9704, 0.4768], ["Y", 0.5832, 0.03, 0.3181], ["O", 0.6915, 0.7603, 0.4133], ["H", 0.3574, 0.9601, 0.2423], ["H", 0.3542, 0.5853, 0.2509], ["H", 0.3812, 0.3582, 0.2408], ["H", 0.0615, 0.306, 0.2572], ["H", 0.0448, 0.483, 0.9064], ["H", 0.3329, 0.6287, 0.9067], ["H", 0.7819, 0.7691, 0.9078], ["H", 0.6932, 0.3066, 0.8939]]}, "definitions": "The barrier for holes is the channel's valence edge less the insulator's, and that for electrons is the insulator's conduction edge less the channel's. By our own rule, the glass's valence edge passes over one filled level for every 20 anions, which in oxides usually puts it 0.2 to 0.7 eV under the highest, and with nitrogen can put it further. Its conduction edge passes over up to as many empty levels that are spread over fewer than ten atoms.", "run_times": ["r²SCAN and HSE06 on the channel in our DFT code, 2 runs (3 to 12 atoms): 10 to 58 s each on 16 vCPUs (AMD EPYC).", "melt, quench and vibrations of the glass with PET-MAD, 6 runs (98 atoms): 1,055 to 2,148 s each on 4 vCPUs (AMD EPYC, Intel Xeon).", "r²SCAN relaxation of the glass in our DFT code, 6 runs (98 atoms): 150 to 453 s each on 16 vCPUs (AMD EPYC, Intel Xeon).", "levels of the glass in our DFT code, once with HSE06 and twice with dielectric-dependent PBE0, 6 runs (98 atoms): 297 to 705 s each on 16 vCPUs (AMD EPYC, Intel Xeon).", "melt and quench of the film with PET-MAD, 16 runs (126 atoms): 687 to 2,467 s each on 4 vCPUs (AMD EPYC, Intel Xeon).", "relaxation of the sheet on the film with PET-MAD and D3, 16 runs (162 atoms): 299 to 613 s each on 4 vCPUs (AMD EPYC, Intel Xeon).", "r²SCAN+rVV10 relaxation of the stack in our DFT code, 16 runs (162 atoms): 86 to 252 s each on 16 vCPUs (AMD EPYC, Intel Xeon)."]}